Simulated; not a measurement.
{"formula": "EuLu2O4", "space_group": "Pnma", "property": "magnetic ground state among collinear orders", "method": {"name": "r²SCAN", "program": "dft", "known_error": "On compounds whose moments are Eu's in our tests, it told rightly whether a magnet has a net moment or is an antiferromagnet in 40 of 65, gave a net moment to 25 of the 51 antiferromagnets, and gave moments to all 6 that have no magnetic order. Its competing phases and elements may have used any of our builds. Put on one zero, their energies agreed within 0.13 meV per atom in nine of ten, but about one magnetic run in fifty ended in another state."}, "notes": ["The moments are spins alone, and a site's is that within a sphere whose radius is about 0.4 of its atom's shortest bond.", "r²SCAN can make the volume of a compound of divalent Eu 5% too small.", "r²SCAN puts europium's filled 4f states too high, so the real gap may be much wider than r²SCAN's."], "caution": "Some of these results are doubtful; see the notes after them.", "values": {"magnetic_order": "antiferromagnetic", "kind_of_order_is_decided_in_this_method": false, "net_moment_μB_per_formula_unit": 0.0, "site_moments_μB": {"Eu": [6.72, -6.72]}, "list_of_orders": [{"order": "the ground state's order (spins opposed in all of the Eu–Eu pairs at 5.46 Å, none at 6.09 Å and all at 6.25 Å)", "energy_meV_per_magnetic_atom": -0.4}, {"order": "parallel spins", "energy_meV_per_magnetic_atom": 0}, {"order": "spins opposed in half of the Eu–Eu pairs at 5.46 Å, half at 6.09 Å and half at 6.25 Å", "energy_meV_per_magnetic_atom": 0.4}, {"order": "spins opposed in half of the Eu–Eu pairs at 5.46 Å, half at 6.09 Å and none at 6.25 Å", "energy_meV_per_magnetic_atom": 0.4}]}, "measured": ["Measured: saturation moment per atom 1 μB (powder, in a saturating field, 1.8 K, SQUID magnetization to 5 T)."], "structure": {"cell": {"a": 9.891, "b": 3.322, "c": 11.713}, "sites": [["Eu", "4c", 0.2468, 0.25, 0.151], ["Lu", "4c", 0.0749, 0.25, 0.3882], ["Lu", "4c", 0.0784, 0.25, 0.8908], ["O", "4c", 0.077, 0.25, 0.5768], ["O", "4c", 0.2899, 0.25, 0.8285], ["O", "4c", 0.3756, 0.25, 0.5209], ["O", "4c", 0.4824, 0.25, 0.2832]], "relaxed_in": "r²SCAN", "starting_structure": "a calculated one from the Materials Project"}, "ground_state": {"method": "r²SCAN", "program": "dft", "energy_above_hull_meV_per_atom": 0}, "notes_on_the_results": {"notes": ["By their coarse meshes of k-points, the list's energies can be several meV off.", "The lowest orders that were compared lie within 1 meV per magnetic atom of each other, so in this method the crystal would order only below about 10 K, if at all, unless other pairs of spins couple more strongly.", "The magnetic order is undecided, since the lowest states are too close to rank with confidence. One of them has a net moment of 7.0 μB per formula unit, and the values are for another. Spins are parallel out to 3.32 Å, and opposed in all of the Eu–Eu pairs at 5.46 Å and in none at 6.09 Å. The spins form alternating (100) layers, 4.9 Å apart. The pairs that O bridges at over 140° are Eu–O–Eu at 5.46 Å (163°), all opposed.", "This is the lowest state found from ten collinear starts. The list's distances and energies, per Eu, are from rougher runs with fewer k-points, on the structure relaxed from parallel spins. With the full k-points, and relaxed only where that promised a gain, this state lies 0.4 meV per Eu below parallel spins. Relaxing this order promised next to no gain, so its structure is the one to which the parallel start relaxed. The gap depends on the order: in r²SCAN and on the same k-points, another state, with a net moment of 7.0 μB per formula unit, has a gap that is 0.11 eV narrower. The list leaves out further states, from +0.4 up."]}}